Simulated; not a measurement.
{"formula": "SrCaMg2Ag4", "space_group": "R-3m", "property": "relaxed structure and formation energy", "method": {"name": "r²SCAN", "program": "dft", "known_error": "On alloys and other crystals with few anions or none in our tests, it missed measured formation enthalpies by 0.05 eV per atom and volumes by 1.5% on average. Its competing phases and elements may have used any of our builds. Put on one zero, their energies agreed within 0.13 meV per atom in nine of ten, but about one magnetic run in fifty ended in another state."}, "notes": ["A learned potential took the relaxation's first steps, and DFT finished it. No distortion of lower symmetry was looked for, except any that an order of spins or orbitals brings, so the crystal may be unstable against one.", "The hull is built from a list of measured and predicted phases of these elements, in the same method. Most of those were relaxed by a learned potential and then loosely by DFT, which in a few left the potential's cell as it was.", "In our tests the cohesive energies of 22 transition metals missed by 0.4 eV per atom on average, and a compound carries its elements' errors in proportion.", "The states at the Fermi level are averaged over about 0.1 eV.", "A label such as Ag1 counts that element's sites, in the structure's order.", "The formation energy is relative to fcc Sr (ferromagnetic in r²SCAN, unlike the real metal; the moments lower that metal by about 8 meV per Sr atom), fcc Ca, hcp Mg and fcc Ag.", "Our list of phases has no other structure of this formula, so none was compared."], "values": {"formation_energy_eV_per_atom": -0.225, "energy_above_hull_meV_per_atom": 35, "cohesive_energy_eV_per_atom": 2.57, "band_gap_eV": 0.0, "states_at_fermi_level_per_eV_per_atom": 0.46, "unenhanced_sommerfeld_coefficient_mJ_per_K2_per_mol_of_atoms": 1.08, "density_g_per_cm3": 5.11, "volume_Å3_per_atom": 24.7, "magnetic_order": "none", "dimensions_of_bonding": 3, "is_polar": false, "nearest_neighbours_Å": {"Mg–Ag": 2.79, "Ca–Ag": 3.0, "Sr–Ag": 3.24}, "neighbours": {"Sr": "8 Ag (2 at 3.24 and 6 at 3.43 Å) and 6 Mg at 3.85 Å", "Ca": "8 Ag (2 at 3.00 and 6 at 3.29 Å) and 6 Mg at 3.62 Å", "Mg": "6 Ag (3 at 2.79 and 3 at 2.81 Å), 3 Ca at 3.62 Å and 3 Sr at 3.85 Å", "Ag1": "3 Mg at 2.79 Å, 3 Ag at 2.98 Å, 1 Sr at 3.24 Å and 3 Ca at 3.29 Å", "Ag2": "3 Mg at 2.81 Å, 3 Ag at 2.98 Å, 1 Ca at 3.00 Å and 3 Sr at 3.43 Å"}, "lowest_mixture_of_other_formulas": [{"formula": "SrAg2", "space_group": "Imma", "share_of_atoms": 0.375, "formation_energy_eV_per_atom": -0.287, "structure_is_from": "the Materials Project"}, {"formula": "CaMgAg", "space_group": "Pnma", "share_of_atoms": 0.375, "formation_energy_eV_per_atom": -0.267, "structure_is_from": "OQMD"}, {"formula": "MgAg", "space_group": "Pm-3m", "share_of_atoms": 0.25, "formation_energy_eV_per_atom": -0.211, "structure_is_from": "the Materials Project"}], "energy_above_that_mixture_meV_per_atom": 35}, "structure": {"cell": {"a": 4.746, "c": 30.392}, "sites": [["Sr", "3a", 0, 0, 0], ["Ca", "3b", 0, 0, 0.5], ["Mg", "6c", 0, 0, 0.2444], ["Ag", "6c", 0, 0, 0.1066], ["Ag", "6c", 0, 0, 0.4013]], "relaxed_in": "r²SCAN", "before_relaxation": {"source": "a calculated one from the Alexandria database", "space_group": "R-3m", "cell": {"a": 4.8, "c": 29.957}, "sites": [["Sr", "3a", 0, 0, 0], ["Ca", "3b", 0, 0, 0.5], ["Mg", "6c", 0, 0, 0.2439], ["Ag", "6c", 0, 0, 0.1094], ["Ag", "6c", 0, 0, 0.3993]]}}, "notes_on_the_results": {"notes": ["No lower state came from starting with parallel spins."]}, "run_times": {"relaxation_and_ground_state": ["The learned potential PET-MAD, first guess at the structure, which DFT may not use (8 atoms): 16 s on 4 vCPUs (AMD EPYC).", "r²SCAN single point, 5 runs (8 atoms): from 9 s (200 k-points, light settings) to 18 s (512 k-points) on 4 vCPUs (AMD EPYC), summing to 67 s.", "r²SCAN relaxation, 2 runs (8 atoms): 9 s (242 k-points, 5 steps) and 11 s (512 k-points, 4 steps) on 16 vCPUs (AMD EPYC).", "r²SCAN single point with band energies (8 atoms, 338 k-points, bands at 150 k-points): 11 s on 16 vCPUs (AMD EPYC).", "Together these used 14 vCPU-minutes."]}}